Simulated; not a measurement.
{"formula": "La6RhPd3", "space_group": "P2_1/c", "property": "Bader charges", "method": {"name": "r²SCAN, with Bader's analysis of the density", "program": "our DFT code", "known_error": "In our tests on over 100 crystals, our DFT code's and VASP's mean charges of an element differed by 0.01 e in the median, and by about 0.3 e at most, in perchlorates, where our DFT code's match a calculation with all the electrons."}, "notes": ["Sites are numbered by element in the order of the structure's list, and are given only where an element's atoms differ by 0.05 e or more.", "A Bader charge is not an oxidation state: in a salt it's usually smaller, and in an alloy it also counts how the atoms share the space.", "Our own script averages the atoms' charges, and gives any maximum of the density on a bond between two like atoms of a non-metal or metalloid to those atoms.", "Electrons between the atoms, as in an electride, count as an atom's unless the density has a maximum there."], "structure": {"cell": {"a": 7.095, "b": 7.765, "c": 12.937, "beta": 122.24}, "sites": [["La", "4e", 0.0874, 0.0579, 0.2447], ["La", "4e", 0.2527, 0.6826, 0.0837], ["La", "4e", 0.3945, 0.1755, 0.0755], ["Rh", "2a", 0, 0, 0], ["Pd", "2d", 0.5, 0, 0.5], ["Pd", "4e", 0.3091, 0.1097, 0.7591]], "relaxed_in": "r²SCAN", "starting_structure": "a calculated one from the Alexandria database"}, "values": {"mean_charges_e": {"La": 1.2, "Rh": -1.85, "Pd": -1.77}, "charges_of_unlike_sites_e": {"Pd1": -1.69, "Pd2": -1.82}, "mean_basin_volumes_Å3": {"La": 27.6, "Rh": 31.5, "Pd": 34.7}}, "ground_state": {"method": "r²SCAN", "program": "our DFT code", "energy_above_hull_meV_per_atom": 60, "magnetic_order": "none"}, "run_times": {"this_property": ["Our DFT code, r²SCAN single point with Bader charges (20 atoms, 168 k-points): 84 s on 16 vCPUs (Intel Xeon)."]}}